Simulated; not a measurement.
{"material": "bilayer hBN", "family": "van der Waals bilayers", "design": {"layer": "hBN"}, "joint": "bilayer hBN", "method": "Two layers in vacuum, at 0 K, with their atoms and lattice relaxed in r²SCAN+rVV10 (PAW, 500 eV, and 700 eV for the lattice). They are also pressed up to 1.2 Å closer and relaxed again, and the lower minimum is kept. Stiffnesses are those between the layers' centres of mass, with each plane of atoms free to move as a whole, and that for shear is the mean of two directions. The parted layers keep the joint's lattice. Where a crystal has two unlike gaps that alternate, only one is calculated. Band gaps are found on a k-mesh, where any spin–orbit shift is r²SCAN's, and any shift to HSE06 is interpolated from a mesh that may be coarser. Energies and forces have no spin–orbit coupling or dipole correction. No other stacking, magnetic order or charge-density wave is sought.", "check_against_measurements": {"summary": "Against the shear modes of few-layer graphene, hBN and 18 stacks of chalcogenides, measured by Raman scattering or pump and probe, the mean shear stiffness was 38% off in a change between two of them, and it met the check's bar only without Bi₂Te₃ (Zhao et al., 2014), which had been set aside beforehand. It was too low in every case, and by 26 to 62% in the tellurides, among them MnBi₂Te₄ (Bartram et al., 2022), the only magnet or ternary, and one crystal's softer direction was threefold off (Froehlicher et al., 2017). Against breathing modes the normal stiffness was too low in 17 of 20 crystals, and most of its error is from Bi₂Te₃ and MnBi₂Te₄, whose measurements others contradict. The gap was 0.15 Å wider on average than 26 bulk crystals' (Crystallography Open Database), or 0.08 Å without the four whose outermost atoms are pnictogens. The work of separation missed its bar, and at 0.19 J/m² off in a change did no better than predicting none.", "properties": {"shear stiffness": {"bar": "met", "least_change_taken_as_resolved": "40%"}, "normal stiffness": {"bar": "missed, with an error in a change of 76% on all 20 crystals, against a bar of 28%, and 104% for predicting no change", "least_change_taken_as_resolved": "80%"}, "gap between the layers": {"bar": "missed, with an error in a change of 0.33 Å, against a bar of 0.15, and 0.64 for predicting no change", "least_change_taken_as_resolved": "0.35 Å"}}, "failed": {"work of separation": "an error in a change of 0.19 J/m², against a bar of 0.10 and 0.19 for predicting no change"}}, "start": "The layers began as they lie in a measured crystal (the Crystallography Open Database's entry 9008997; Wyckoff, Crystal Structures, volume 1, 1963). Their gap began at 3.33 Å. Once relaxed, they were pressed 1.2 Å closer and relaxed again, which led to the same energy, within 0.002 J/m².", "spins": "The calculation has no spin polarisation.", "k_mesh": [25, 25], "values": {"normal_stiffness_GPa_per_nm": 100.8, "breathing_mode_per_cm": 86.4, "breathing_mode_share_of_rigid_motion": 1.0, "shear_stiffness_GPa_per_nm": 15.9, "shear_modes_per_cm": [34.3, 34.4], "gap_between_outermost_nuclei_angstrom": 3.301, "nearest_atoms": "N–B", "nearest_distance_angstrom": 3.3, "work_of_separation_J_per_m2": 0.307, "rigid_pull_angstrom_and_J_per_m2": [[-0.3595, 0.1047], [-0.1795, 0.0206], [0.0005, 0.0], [0.1805, 0.013], [0.3605, 0.0416], [0.5405, 0.0754], [0.7205, 0.1088], [0.9005, 0.1391], [1.0805, 0.1654]], "one_layer_as_it_lies_in_the_joint": {"method": "HSE06 without spin–orbit coupling", "band_gap_eV": 5.66}, "bilayer": {"method": "HSE06 without spin–orbit coupling", "band_gap_eV": 5.82}}, "structure_before_relaxing": {"lattice_angstrom": [[2.504, 0.0, 0.0], [-1.252, 2.1685, 0.0], [0.0, 0.0, 19.44]], "symbols": ["B", "N", "B", "N"], "positions_angstrom": [[0.0, 1.446, 8.055], [1.252, 0.723, 8.055], [1.252, 0.723, 11.385], [0.0, 1.446, 11.385]], "layer": [0, 0, 1, 1]}, "structure": {"lattice_angstrom": [[2.4999, 0.0, 0.0], [-1.25, 2.165, 0.0], [0.0, 0.0, 19.44]], "symbols": ["B", "N", "B", "N"], "positions_angstrom": [[0.0, 1.443, 8.069], [1.25, 0.722, 8.067], [1.25, 0.722, 11.37], [0.0, 1.443, 11.372]], "layer": [0, 0, 1, 1]}, "run_times": ["r²SCAN+rVV10 relaxation of the lattice in the DFT code, 2 runs (4 atoms): 54 to 110 s each on 4 vCPUs (Intel Xeon).", "r²SCAN+rVV10 relaxation, 3 runs (2 to 4 atoms): 10 to 35 s each on 4 vCPUs (Intel Xeon).", "r²SCAN+rVV10 single points, 6 runs (4 atoms): 26 to 165 s each on 4 vCPUs (Intel Xeon).", "r²SCAN+rVV10 band edges, 4 runs (2 to 4 atoms): 2 to 4 s each on 16 vCPUs (AMD EPYC).", "HSE06 band edges, 2 runs (2 to 4 atoms): 5 to 26 s each on 16 vCPUs (AMD EPYC, Intel Xeon)."]}